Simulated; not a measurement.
{"formula": "K2B4O7", "space_group": "P-1", "property": "relaxed structure and ground state", "method": {"name": "revPBE+D3", "program": "dft", "in_general": "The crystal is relaxed with density functional theory in a plane-wave PAW code, using revPBE+D3, with spin. That is revPBE, a GGA functional, with the D3(BJ) correction for dispersion forces. DFT starts from a learned potential's guess (PET-MAD or PET-OMat) where that lies near the starting structure, and from the starting structure too where the guess goes far. A few collinear magnetic orders are tried wherever a moment survives, and the relaxation keeps the starting symmetry unless such an order lowers it. All this is at 0 K, for perfectly ordered crystals, without zero-point energy, spin–orbit coupling or a Hubbard U."}, "structure": {"cell": {"a": 6.524, "b": 9.684, "c": 10.491, "alpha": 89.41, "beta": 77.06, "gamma": 78.81}, "sites": [["K", "2i", 0.1271, 0.1284, 0.0438], ["K", "2i", 0.1665, 0.5215, 0.1257], ["K", "2i", 0.2572, 0.9985, 0.4067], ["K", "2i", 0.2839, 0.6268, 0.5062], ["B", "2i", 0.0489, 0.1536, 0.7323], ["B", "2i", 0.169, 0.2991, 0.547], ["B", "2i", 0.3106, 0.9107, 0.7305], ["B", "2i", 0.3129, 0.3128, 0.7488], ["B", "2i", 0.368, 0.8075, 0.1566], ["B", "2i", 0.374, 0.5564, 0.8106], ["B", "2i", 0.3837, 0.299, 0.3156], ["B", "2i", 0.4436, 0.7767, 0.9045], ["O", "2i", 0.0115, 0.2283, 0.6103], ["O", "2i", 0.1532, 0.8713, 0.1814], ["O", "2i", 0.1525, 0.2322, 0.8061], ["O", "2i", 0.1786, 0.012, 0.6775], ["O", "2i", 0.1791, 0.3206, 0.4148], ["O", "2i", 0.2661, 0.4466, 0.8302], ["O", "2i", 0.303, 0.9038, 0.8627], ["O", "2i", 0.3028, 0.3495, 0.6102], ["O", "2i", 0.3235, 0.6569, 0.9113], ["O", "2i", 0.3497, 0.2567, 0.1912], ["O", "2i", 0.4544, 0.814, 0.6397], ["O", "2i", 0.4607, 0.7629, 0.2599], ["O", "2i", 0.4716, 0.4335, 0.3021], ["O", "2i", 0.4905, 0.7981, 0.0312]], "relaxed_in": "revPBE+D3", "starting_structure": "a measured one from the Crystallography Open Database", "before_relaxation": {"space_group": "P-1", "cell": {"a": 6.484, "b": 9.604, "c": 10.413, "alpha": 89.28, "beta": 77.25, "gamma": 78.75}, "sites": [["K", "2i", 0.1306, 0.1249, 0.0414], ["K", "2i", 0.1639, 0.52, 0.1255], ["K", "2i", 0.2508, 0.9988, 0.4071], ["K", "2i", 0.2876, 0.6257, 0.5026], ["B", "2i", 0.0498, 0.1547, 0.7321], ["B", "2i", 0.1685, 0.3, 0.5461], ["B", "2i", 0.3088, 0.9112, 0.7296], ["B", "2i", 0.3134, 0.3137, 0.7492], ["B", "2i", 0.3668, 0.8075, 0.1562], ["B", "2i", 0.3747, 0.5566, 0.8119], ["B", "2i", 0.3839, 0.2978, 0.3157], ["B", "2i", 0.4431, 0.7772, 0.9055], ["O", "2i", 0.0119, 0.23, 0.6102], ["O", "2i", 0.1519, 0.8687, 0.181], ["O", "2i", 0.1553, 0.2313, 0.8057], ["O", "2i", 0.1762, 0.0121, 0.6775], ["O", "2i", 0.1803, 0.3206, 0.4147], ["O", "2i", 0.2669, 0.4467, 0.8306], ["O", "2i", 0.2982, 0.9015, 0.8621], ["O", "2i", 0.3034, 0.3501, 0.6101], ["O", "2i", 0.329, 0.6545, 0.9134], ["O", "2i", 0.351, 0.2554, 0.1907], ["O", "2i", 0.4554, 0.8167, 0.639], ["O", "2i", 0.4593, 0.7619, 0.2593], ["O", "2i", 0.4749, 0.431, 0.3019], ["O", "2i", 0.4884, 0.8023, 0.0314]]}}, "values": {"volume_Å3_per_atom": 12.18, "density_g_per_cm3": 2.45, "formation_energy_eV_per_atom": -2.351, "band_gap_eV": 5.2, "least_direct_gap_eV": 5.24, "magnetic_order": "none"}, "measured": ["Measured at an unlisted temperature: a = 6.484 Å, b = 9.604 Å, c = 10.413 Å, α = 89.28°, β = 77.25° and γ = 78.75° (Krogh-Moe, Acta Crystallographica B 28, 3089, 1972; COD 2107366). The relaxed volume is 2.1% larger. In the measured cell, the relaxed fractional coordinates put every atom within 0.05 Å of its measured place."], "notes_on_the_results": {"notes": ["Relaxed K₂B₄O₇: space group P-1, 52 atoms in the primitive cell, 12.18 Å³ per atom, 2.45 g/cm³", "Neighbours: K1 has 7 O at 2.66 to 3.20 Å [1 more O at 3.30 Å]. K2 has 8 O at 2.69 to 3.43 Å [3 more O at 3.54 to 3.61 Å]. K3 has 10 O at 2.71 to 3.40 Å [1 more O at 3.57 Å]. K4 has 8 O at 2.67 to 2.99 Å [1 more O at 3.36 Å]. B1, B4, B7 and B8 have 4 O at 1.44 to 1.52 Å. B2, B3, B5 and B6 have 3 O at 1.37 to 1.39 Å. O1 and O9 have 2 B at 1.38 to 1.51 Å (117 to 121° apart) and 3 K (1 at 2.67 to 2.69 and 2 at 3.04 to 3.38 Å). O2, O3, O5, O7, O8 and O12 have 2 B at 1.37 to 1.51 Å (116 to 136° apart) and 2 K at 2.66 to 3.06 Å. O4 and O6 have 2 B at 1.37 to 1.51 Å (127 to 131° apart) and 2 K (1 at 2.71 to 2.77 and 1 at 3.09 to 3.18 Å). O10 and O11 have 2 B at 1.39 to 1.52 Å (110 to 120° apart) and 3 K (2 at 2.76 to 2.83 and 1 at 3.35 to 3.40 Å). O13 has 2 B at 1.39 and 1.52 Å (117° apart) and 3 K (1 at 2.76, 1 at 2.83 and 1 at 3.01 Å). O14 has 2 B at 1.37 and 1.46 Å (133° apart) and 1 K at 2.67 Å. The shortest K–B distance is 3.08 Å and K–K 3.34 Å.", "Formation energy: −2.351 eV per atom, from bcc K (space group Im-3m), α-rhombohedral B (space group R-3m) and O₂ molecules.", "Magnetism: no moments survive from a start with parallel spins.", "Band gap (revPBE+D3): 5.20 eV, indirect, from a point near k = (0.46, 0.43, 0) to Γ. The least direct gap is 5.24 eV, at Γ. Here k is in the reciprocal axes of the conventional cell."]}, "run_times": {"this_calculation": ["The learned potential PET-MAD, first guess at the structure, which DFT may not use (52 atoms): 28 s on 4 vCPUs (Intel Xeon).", "revPBE+D3 single point, 2 runs (52 atoms): 17 s (18 k-points, spin-polarised) and 48 s (72 k-points) on 16 vCPUs (Intel Xeon).", "revPBE+D3 relaxation (52 atoms, 18 k-points, 7 steps): 23 s on 16 vCPUs (Intel Xeon).", "revPBE+D3 single point with band energies, 2 runs (52 atoms, 18 k-points): 15 s (bands at 15 k-points) and 22 s (bands at 74 k-points) on 16 vCPUs.", "s-dftd3, D3 dispersion energies at several volumes (52 atoms): 3 s on 4 vCPUs (AMD EPYC).", "Together these used 35 vCPU-minutes."]}}